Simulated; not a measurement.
{"formula": "Al2Si2O5(OH)4", "space_group": "P1", "property": "lattice thermal conductivity", "of": {"temperature_K": 300}, "method": {"name": "the phonons' Boltzmann equation with three-phonon, four-phonon and isotope scattering, and wave-like tunnelling between branches, on forces from r²SCAN+rVV10", "program": "The DFT code, phono3py 4.13 and FourPhonon 1.3, with our own scripts for the force constants", "known_error": "In our tests near 300 K, some in PBEsol, crystals that were too anharmonic for this method or had imaginary modes came out at 0.3 to 4 times the measured value."}, "notes": ["An element's sites are numbered in the order in which the structure lists them.", "Wavevectors q are in the reciprocal axes of the conventional cell.", "The remaining notes are on the crystal's structure and ground state.", "The gap in r²SCAN+rVV10 is typically 20 to 30% too narrow, by our tests."], "caution": "Some of these results are doubtful; see the notes after them.", "values": {"conductivity_W_per_m_K": null}, "structure": {"cell": {"a": 5.142, "b": 5.141, "c": 7.338, "alpha": 74.44, "beta": 84.5, "gamma": 60.2}, "sites": [["Al", "1a", 0, 0, 0], ["Al", "1a", 0.3291, 0.3293, 0.0018], ["H", "1a", 0.3462, 0.5685, 0.2603], ["H", "1a", 0.4642, 0.9179, 0.8512], ["H", "1a", 0.6849, 0.8898, 0.2617], ["H", "1a", 0.9601, 0.2766, 0.2491], ["Si", "1a", 0.0055, 0.8013, 0.6126], ["Si", "1a", 0.6626, 0.4582, 0.6145], ["O", "1a", 0.0407, 0.7251, 0.8386], ["O", "1a", 0.056, 0.2261, 0.1351], ["O", "1a", 0.2767, 0.1065, 0.848], ["O", "1a", 0.2909, 0.6099, 0.1299], ["O", "1a", 0.3264, 0.6326, 0.5183], ["O", "1a", 0.6609, 0.3451, 0.8401], ["O", "1a", 0.6753, 0.992, 0.13], ["O", "1a", 0.785, 0.703, 0.5422], ["O", "1a", 0.8609, 0.1721, 0.518]], "relaxed_in": "r²SCAN+rVV10", "starting_structure": "a measured one from the Crystallography Open Database"}, "ground_state": {"method": "r²SCAN+rVV10", "program": "dft", "energy_above_hull_meV_per_atom": 10, "magnetic_order": "none"}, "notes_on_the_results": {"notes": ["The conductivity isn't settled, since the calculation gives its phonons a mean width of 52.6% of their frequencies, counting none as over 100%, which is too wide for the method, whose limit is 8%. That width may be the method's error, since the crystal has stiff bonds, with phonons up to 3839 cm⁻¹, and where such bonds swing, as in a molecular ion, this method can overstate four-phonon scattering. Without four-phonon scattering, whose calculated rates are unsure once they are so high, the mean width would be 2.0%. The fitted force constants give no imaginary phonon.", "Much of the heat would pass by tunnelling between modes, which this method overestimates in a crystal of weakly bound layers, chains or molecules. The solution itself came to 1.92 W/(m K), as a mean over directions. That and the figures below may be far off, and count as no values. In our tests, crystals that were too anharmonic mostly came out at 0.4 to 0.9 times their measured conductivities, but CuI at 4 times. The force constants were fitted to the forces in 296 randomly displaced supercells, with Born charges found by perturbation theory with r²SCAN.", "By direction, the solution came to 2.21 W/(m K) along a, 2.17 along b and 1.33 along c, and its principal values are 1.26, 2.12 and 2.39. The lowest lies 3° from the normal to a and b. The lowest isn't settled, since much of it is tunnelling between modes, which this method overestimates across weakly bound layers or chains.", "The heat capacity is 2.45 MJ/(m³ K). In displacements as large as classical thermal motion's, the cubic forces are 15% of the harmonic ones. The strongest bonds set that figure, which says little of a loosely held atom. Over all the modes, most of which carry little heat, the phonons' widths are on average 52.6% of their frequencies, and would be 2.0% without four-phonon scattering. Four-phonon collisions make 84% of the scattering of those that carry the heat.", "Half of the heat is carried by phonons below 95 cm⁻¹, and nine tenths below 184, in a spectrum that reaches 3839 and whose widest gap runs from 1159 to 3749. Half is carried by free paths of over 3.0 nm, in modes that hold 1.3% of the heat capacity. Half is carried by phonons that are faster than 4.5 km/s, and half by those that live longer than 0.72 ps. These medians follow whichever modes still carry the heat, so more scattering can raise them.", "By frequency, in steps of 25 cm⁻¹ from zero, the shares of the heat are 4, 10, 28, 15, 15, 11, 5, 6 and 2%, with 5% above 225. By branch, counted from the lowest at each wavevector, the first 6 carry 23, 34, 24, 6, 6 and 2%, and the other 45 together 5%.", "These are the 8 modes with the largest shares of the heat on this mesh of 405 wavevectors, each with its number of equivalent wavevectors, its frequency, speed and lifetime, and their joint share: branch 3 at q = (1/9, 0, 0), ×2, 67 cm⁻¹, 7.9 km/s, 3.5 ps, 4.9%; branch 2 at q = (0, 1/9, 0), ×2, 40 cm⁻¹, 4.1 km/s, 7.8 ps, 2.9%; branch 2 at q = (1/9, 0, 0), ×2, 39 cm⁻¹, 4.0 km/s, 6.2 ps, 2.3%; branch 1 at q = (1/9, 1/9, 0), ×2, 23 cm⁻¹, 4.2 km/s, 5.8 ps, 2.3%; branch 3 at q = (0, 1/9, 0), ×2, 66 cm⁻¹, 7.7 km/s, 1.6 ps, 2.1%; branch 3 at q = (1/9, 1/9, 0), ×2, 71 cm⁻¹, 8.5 km/s, 1.3 ps, 2.1%; branch 2 at q = (1/9, −1/9, 0), ×2, 68 cm⁻¹, 4.6 km/s, 4.8 ps, 1.8%; branch 3 at q = (0, 0, 1/5), ×2, 62 cm⁻¹, 6.0 km/s, 1.8 ps, 1.8%. The modes nearest Γ also stand for the longer waves that the mesh misses, so their shares, and those of the lowest frequencies, depend on the mesh. The four-phonon rates are sampled at random, so the lifetime and share of a mode that is scattered mostly that way can be far off.", "It would be the same with one isotope of each element, and the same by relaxation times, which treat every collision as resisting the flow. Tunnelling between modes gives 51% of it, or 0.99 W/(m K), which is left out of the shares of the heat above. Our own correction for the longest sound waves, which phono3py's mesh samples poorly, gives 6% of the conductivity. In grains of 100 nm, whose walls scatter every phonon, it is 1.85 W/(m K), or 96% as much. That includes 0.99 W/(m K) of tunnelling, which was calculated again with the walls' scattering added to the modes' widths. Of the heat in those grains, tunnelling aside, half is carried below 96 cm⁻¹ and nine tenths below 186, and the lowest three branches carry 79%. Tunnelling isn't calculated again for the mean value with one isotope of each element, but is held at 0.99 W/(m K). No value is given without four-phonon scattering, since it came out over three times as high or unphysical, as can happen where a mode has almost no three-phonon decay on the mesh.", "By the fitted force constants, the lowest optical mode at Γ is 126 cm⁻¹, with 70% of its kinetic energy on O (36% on O8), 16% on Si and 13% on Al; and the lowest mode of the waves that double the cell, at q = (0, 0, 1/2), is 27 cm⁻¹, moving the atoms mostly along a, with 56% of its kinetic energy on O, 22% on Si (11% on Si1 and 11% on Si2) and 21% on Al (11% on Al1 and 10% on Al2). Under 40 cm⁻¹ the fit can be off by tens of cm⁻¹, and can hide a weak instability. A mode can be low because its atoms are heavy, so these shares needn't show which atom is held most loosely.", "At 300 K its phonons are strongly damped. Heat then also shifts their frequencies, which is left out, and can change the value by a third or more. The widths and the four-phonon share may be too high, and the conductivity too low, since the crystal has stiff bonds, with phonons up to 3839 cm⁻¹, and where such bonds swing, as in a molecular ion, this method can overstate four-phonon scattering. Hydrogen's zero-point motion is large, and its effect on the force constants is left out. In our test, r²SCAN gave LiH 1.5 times its measured conductivity, and NaH 3 times a pressed pellet's.", "In its harmonic spectrum, by frozen waves, a mode at Γ or on the zone's boundary is too soft, beside the calculation's noise, to be sure of its frequency or that it's real."]}, "run_times": {"this_property": ["Drawing of randomly displaced supercells: 7 s on 4 vCPUs (AMD EPYC).", "r²SCAN+rVV10 single point, 286 runs: from 4 s (51 atoms, 2×2×2 k-mesh) to 13 s (85 atoms, 12 k-points) on 16 vCPUs (AMD EPYC), summing to 38 min.", "r²SCAN+rVV10 single point, 14 runs (51 atoms, 6 k-points): 10 to 14 s each on 4 vCPUs (AMD EPYC), summing to 2.7 min.", "r²SCAN DFPT permittivity and Born charges with their ground state (17 atoms, 75 k-points, further k-points of its own for the field's response): 11 s on 16 vCPUs (AMD EPYC).", "phono3py and FourPhonon, phonon Boltzmann transport with three-phonon scattering and randomly sampled four-phonon processes, after a fit of force constants to given forces (17 atoms, 405 three-phonon q-points): 56 min on 32 vCPUs (AMD EPYC).", "Together these used 40 vCPU-hours."]}}